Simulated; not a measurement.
{"formula": "SrRh2As2", "space_group": "P2_1/c", "property": "electric field gradients and quadrupole couplings", "method": {"name": "r²SCAN", "program": "dft", "known_error": "In our tests on 74 crystals, 83 quadrupole couplings of various elements lay typically 10% from the measured ones, and within 25% four times in five, though small ones can be far off."}, "notes": ["The gradients are for atoms at rest. Vzz is the tensor's principal value of largest size. A coupling is the size of eQVzz/h, for the isotope's tabulated quadrupole moment Q (Stone, IAEA, INDC(NDS)-0833, 2021). A site's number counts its element's sites in the structure's order."], "caution": "Some of these results are doubtful; see the notes after them.", "structure": {"cell": {"a": 4.227, "b": 11.388, "c": 8.436, "beta": 95.54}, "sites": [["Sr", "4e", 0.244, 0.2455, 0.1355], ["Rh", "4e", 0.2215, 0.0077, 0.8813], ["Rh", "4e", 0.3136, 0.5111, 0.8518], ["As", "4e", 0.1821, 0.5888, 0.1131], ["As", "4e", 0.2794, 0.6209, 0.6094]], "relaxed_in": "r²SCAN", "starting_structure": "a calculated one from the Materials Cloud three-dimensional crystals database, as copied in the data set Massive Atomic Diversity"}, "values": {"sites": {"Sr": {"Vzz_1e21_V_per_m2": -4.6, "asymmetry": 0.43, "isotope": "87Sr", "quadrupole_coupling_size_MHz": 33.9, "highest_NQR_line_MHz": 5.57}, "Rh1": {"Vzz_1e21_V_per_m2": 3.64, "asymmetry": 0.67}, "Rh2": {"Vzz_1e21_V_per_m2": 5.38, "asymmetry": 0.35}, "As1": {"Vzz_1e21_V_per_m2": 9.34, "asymmetry": 0.65, "Vzz_axis": "at 81° to its shortest bond (to Rh)", "isotope": "75As", "quadrupole_coupling_size_MHz": 70.2, "highest_NQR_line_MHz": 37.5}, "As2": {"Vzz_1e21_V_per_m2": 4.23, "asymmetry": 1.0, "isotope": "75As", "quadrupole_coupling_size_MHz": 31.8, "highest_NQR_line_MHz": 18.4}}}, "ground_state": {"method": "r²SCAN", "program": "dft", "energy_above_hull_meV_per_atom": 0, "magnetic_order": "none"}, "notes_on_the_results": {"notes": ["By Löwdin's projections, As1's p orbital along the axis of Vzz holds 1.08 electrons, and the two across it 1.21 each on average; As2's p orbital along the axis of Vzz holds 1.17 electrons, and the two across it 1.21 each on average. These counts move charge from anions to cations, so they compare only between sites with like neighbours, and to about 0.03 electron. In our tests an imbalance of under 0.2 electron followed the gradient poorly.", "At Sr, Rh1 and Rh2, a coarser mesh of k-points may change the gradient by up to a quarter, or by 0.04 × 10²¹ V/m² where it is small.", "Where the asymmetry is near 1, Vzz's sign and axis say little."]}, "run_times": {"this_property": ["r²SCAN single point with electric field gradients, 2 runs (20 atoms): 36 s (216 k-points) and 59 s (480 k-points) on 16 vCPUs (AMD EPYC).", "r²SCAN single point (20 atoms, 216 k-points): 70 s on 16 vCPUs (AMD EPYC).", "Together these used 44 vCPU-minutes."]}}